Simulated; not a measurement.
{"material": "amorphous Hf₀.₆Zr₀.₄O₂ on SiGe", "family": "amorphous insulators on silicon, germanium and other cubic channels", "design": {"channel": "SiGe", "host": "Hf", "guest": "Zr", "share": 0.4, "nitrogen": 0}, "what": "one cell of amorphous Hf₀.₆Zr₀.₄O₂", "formula": "Hf20Zr13O66", "method": "Quenched from the melt with the learned potential PET-MAD, which also gave the vibrations, and relaxed with its cell in r²SCAN (our DFT code). The gap with vibrations is from one snapshot, so its difference from the gap at rest is noisy. A gap is at Γ. It passes over one filled level for every 20 anions, and up to as many empty ones that are spread over fewer than ten atoms. The optical permittivity is from r²SCAN in VASP.", "check_against_measurements": {"summary": "This method failed its check, against internal photoemission from one group on 12 channels and photoemission from seven groups on silicon. Between channels, a change in the insulator's conduction edge over the channel's valence edge was 0.68 eV off (root mean square), where 0.5 was allowed and predicting no change gives 0.70. A change of insulator was 0.69 eV off for electrons, against 0.64, and 0.87 for holes, against 0.92. Without silica, both were about twice as far off as predicting no change. Against internal photoemission, the conduction edges of insulators other than silica lay 0.5 eV too low on silicon, on average, and 0.5 eV too high on germanium. Barriers for holes were 0.7 eV too high on average, and Al₂O₃'s and HfO₂'s on silicon 0.9 to 2.3 eV too high. Nine of the alloy channels weren't compared, SiGe among them. The channel's gap, which the barrier for electrons subtracts, is unchecked, as are the density, the permittivity and the bonds.", "properties": {}}, "caveats": ["By our own rule, a cell is partly crystallised if its cations' strongest Bragg peak is over half a perfect crystal's. Glassy ones have 0.15 to 0.4 of it, and some lie between.", "The hybrid's gaps of these glasses can miss those of real films by about 2 eV either way. Silica's is 9.9 eV against a measured 8.9 (Afanas'ev and Stesmans, 2000)."], "quench_ps": 13.8, "partly_crystallised": false, "density_g_cm3": 7.631, "optical_permittivity_zz": 4.362, "gap_ev": {"r2scan": 4.346, "hse06": 5.437, "dielectric_dependent_pbe0": 6.003, "dielectric_dependent_pbe0_with_vibrations": 5.864}, "cations": {"Hf": {"anions_around": 6.4, "median_bond_angstrom": 2.107}, "Zr": {"anions_around": 6.615, "median_bond_angstrom": 2.118}}, "largest_force_left_ev_angstrom": 0.023, "structure_from_learned_potential": {"lattice_angstrom": [[10.864, 0.0, 0.0], [0.0, 10.864, 0.0], [0.0, 0.0, 10.864]], "sites_fractional": [["Hf", 0.1985, 0.0261, 0.4192], ["O", 0.9328, 0.1658, 0.1207], ["O", 0.6198, 0.9597, 0.5047], ["O", 0.6682, 0.9778, 0.7844], ["Hf", 0.4629, 0.5305, 0.9212], ["Zr", 0.9087, 0.4543, 0.2716], ["Zr", 0.4235, 0.9588, 0.1266], ["Hf", 0.4868, 0.6228, 0.2752], ["O", 0.255, 0.1953, 0.3662], ["O", 0.5875, 0.7726, 0.6838], ["O", 0.8408, 0.0472, 0.6245], ["Hf", 0.1236, 0.3249, 0.8468], ["O", 0.8035, 0.7964, 0.4648], ["O", 0.0646, 0.3673, 0.2354], ["O", 0.4917, 0.4688, 0.7439], ["Zr", 0.9631, 0.7124, 0.4168], ["Hf", 0.7039, 0.4367, 0.751], ["O", 0.8125, 0.0259, 0.3598], ["Hf", 0.7871, 0.1636, 0.7614], ["O", 0.7883, 0.7189, 0.0098], ["O", 0.5024, 0.2685, 0.3232], ["O", 0.8202, 0.0808, 0.9299], ["O", 0.0174, 0.2448, 0.5172], ["O", 0.071, 0.6088, 0.2213], ["O", 0.3613, 0.1425, 0.1269], ["Hf", 0.1963, 0.766, 0.6127], ["O", 0.8341, 0.3072, 0.6394], ["O", 0.0014, 0.6059, 0.9608], ["Zr", 0.7536, 0.8982, 0.9646], ["Hf", 0.6699, 0.8725, 0.33], ["Hf", 0.5122, 0.1044, 0.4452], ["O", 0.0503, 0.0927, 0.3241], ["O", 0.848, 0.5404, 0.7099], ["O", 0.2793, 0.5672, 0.9812], ["Hf", 0.4623, 0.2923, 0.1273], ["Hf", 0.9635, 0.7206, 0.0969], ["O", 0.4275, 0.3379, 0.9389], ["Hf", 0.4428, 0.2741, 0.7506], ["O", 0.0006, 0.1967, 0.8257], ["O", 0.3333, 0.6501, 0.5916], ["Hf", 0.9245, 0.0006, 0.2156], ["O", 0.1549, 0.7713, 0.4255], ["O", 0.136, 0.0602, 0.086], ["O", 0.6543, 0.5034, 0.2843], ["O", 0.3945, 0.779, 0.1762], ["Zr", 0.2614, 0.7587, 0.9199], ["Zr", 0.5103, 0.6309, 0.5783], ["O", 0.625, 0.7294, 0.2019], ["O", 0.0014, 0.8353, 0.2631], ["O", 0.6477, 0.4884, 0.5712], ["O", 0.1754, 0.4311, 0.5072], ["O", 0.1556, 0.3289, 0.0248], ["Zr", 0.0248, 0.0498, 0.9468], ["O", 0.5398, 0.7305, 0.4216], ["O", 0.8168, 0.4285, 0.1077], ["Zr", 0.1638, 0.2065, 0.1928], ["Hf", 0.7001, 0.582, 0.1047], ["O", 0.5329, 0.9966, 0.2872], ["O", 0.1372, 0.9725, 0.833], ["O", 0.1533, 0.7775, 0.0708], ["O", 0.2723, 0.9474, 0.2739], ["O", 0.4443, 0.7129, 0.8819], ["O", 0.143, 0.716, 0.7861], ["O", 0.436, 0.0791, 0.7715], ["O", 0.3482, 0.9221, 0.9585], ["O", 0.6538, 0.5279, 0.917], ["Zr", 0.8546, 0.1716, 0.4749], ["O", 0.3545, 0.042, 0.5273], ["Hf", 0.6274, 0.3803, 0.4192], ["Hf", 0.9593, 0.6594, 0.786], ["O", 0.8514, 0.636, 0.2287], ["Hf", 0.4935, 0.8999, 0.8203], ["O", 0.6603, 0.2042, 0.4956], ["Hf", 0.7393, 0.8805, 0.6341], ["O", 0.4583, 0.4958, 0.4231], ["O", 0.8492, 0.8119, 0.783], ["O", 0.6246, 0.2186, 0.0944], ["Zr", 0.258, 0.0387, 0.7116], ["O", 0.509, 0.5123, 0.1075], ["O", 0.1428, 0.9545, 0.5831], ["Zr", 0.1914, 0.4929, 0.134], ["O", 0.9425, 0.9024, 0.0301], ["O", 0.072, 0.4623, 0.7454], ["O", 0.9349, 0.5285, 0.444], ["O", 0.3033, 0.3657, 0.217], ["O", 0.6233, 0.2514, 0.7497], ["O", 0.7562, 0.9273, 0.163], ["O", 0.572, 0.9204, 0.9973], ["Hf", 0.0004, 0.4146, 0.58], ["O", 0.8, 0.323, 0.8759], ["O", 0.8086, 0.3231, 0.3591], ["Hf", 0.3182, 0.3641, 0.4272], ["O", 0.3281, 0.8623, 0.7252], ["O", 0.2977, 0.5942, 0.2612], ["Zr", 0.2164, 0.7658, 0.2468], ["O", 0.423, 0.2801, 0.5607], ["O", 0.2517, 0.2329, 0.7559], ["Zr", 0.7908, 0.2549, 0.0436], ["O", 0.0142, 0.7017, 0.5985]]}, "structure_after_r2scan": {"lattice_angstrom": [[11.173, 0.306, 0.365], [0.306, 10.454, -0.065], [0.365, -0.065, 10.848]], "sites_fractional": [["Hf", 0.1555, 0.0748, 0.4557], ["O", 0.8956, 0.1435, 0.1159], ["O", 0.6097, 0.9544, 0.5058], ["O", 0.6561, 0.9891, 0.7627], ["Hf", 0.4689, 0.5366, 0.9223], ["Zr", 0.9204, 0.4425, 0.2584], ["Zr", 0.4658, 0.9504, 0.1183], ["Hf", 0.4794, 0.6316, 0.2687], ["O", 0.2399, 0.2189, 0.3739], ["O", 0.5851, 0.7666, 0.679], ["O", 0.8355, 0.031, 0.6038], ["Hf", 0.1249, 0.3715, 0.8912], ["O", 0.8049, 0.7823, 0.4553], ["O", 0.0743, 0.3462, 0.2244], ["O", 0.4916, 0.4838, 0.7385], ["Zr", 0.9743, 0.6945, 0.4189], ["Hf", 0.6971, 0.4379, 0.7317], ["O", 0.7868, 0.0192, 0.3508], ["Hf", 0.7584, 0.1475, 0.7415], ["O", 0.844, 0.6846, 0.9743], ["O", 0.5032, 0.2664, 0.3207], ["O", 0.8342, 0.0665, 0.8975], ["O", 0.0362, 0.2202, 0.5409], ["O", 0.0621, 0.594, 0.2508], ["O", 0.3855, 0.1352, 0.1275], ["Hf", 0.1812, 0.7693, 0.6227], ["O", 0.8269, 0.2963, 0.619], ["O", 0.0535, 0.5329, 0.0122], ["Zr", 0.7789, 0.8857, 0.953], ["Hf", 0.6724, 0.8629, 0.3266], ["Hf", 0.5044, 0.1076, 0.4489], ["O", 0.002, 0.082, 0.3574], ["O", 0.844, 0.5366, 0.7004], ["O", 0.2878, 0.5686, 0.9707], ["Hf", 0.4728, 0.2997, 0.1224], ["Hf", 0.9809, 0.7026, 0.0998], ["O", 0.4472, 0.339, 0.9357], ["Hf", 0.4331, 0.2867, 0.7486], ["O", 0.0039, 0.2492, 0.9129], ["O", 0.326, 0.6541, 0.5933], ["Hf", 0.9176, 0.992, 0.2192], ["O", 0.1458, 0.7667, 0.4358], ["O", 0.1104, 0.0624, 0.1122], ["O", 0.65, 0.5029, 0.2656], ["O", 0.3905, 0.8047, 0.2006], ["Zr", 0.2617, 0.7754, 0.9152], ["Zr", 0.5017, 0.6328, 0.5733], ["O", 0.6148, 0.7356, 0.1768], ["O", 0.0034, 0.8231, 0.262], ["O", 0.6458, 0.4906, 0.5551], ["O", 0.164, 0.4426, 0.5108], ["O", 0.2171, 0.3212, 0.0373], ["Zr", 0.0243, 0.0619, 0.96], ["O", 0.5455, 0.7311, 0.4132], ["O", 0.8257, 0.4206, 0.0963], ["Zr", 0.2058, 0.1943, 0.189], ["Hf", 0.7078, 0.5787, 0.0946], ["O", 0.5362, 0.9944, 0.2891], ["O", 0.1569, 0.9845, 0.858], ["O", 0.1628, 0.7583, 0.0818], ["O", 0.2282, 0.9854, 0.2991], ["O", 0.4422, 0.7199, 0.8789], ["O", 0.1229, 0.7257, 0.8043], ["O", 0.4326, 0.0865, 0.7674], ["O", 0.3624, 0.9266, 0.9714], ["O", 0.6566, 0.535, 0.91], ["Zr", 0.852, 0.1643, 0.4629], ["O", 0.3351, 0.0608, 0.533], ["Hf", 0.6277, 0.3775, 0.4038], ["Hf", 0.9494, 0.6503, 0.7851], ["O", 0.8478, 0.6301, 0.2133], ["Hf", 0.4961, 0.9008, 0.8144], ["O", 0.6545, 0.2007, 0.4841], ["Hf", 0.7326, 0.8702, 0.6183], ["O", 0.4584, 0.505, 0.4182], ["O", 0.8329, 0.8096, 0.7729], ["O", 0.6327, 0.2184, 0.0825], ["Zr", 0.263, 0.0544, 0.718], ["O", 0.5073, 0.5112, 0.1059], ["O", 0.1392, 0.9621, 0.6088], ["Zr", 0.2015, 0.5023, 0.14], ["O", 0.9567, 0.8893, 0.0213], ["O", 0.0548, 0.4717, 0.7519], ["O", 0.9329, 0.509, 0.4427], ["O", 0.3185, 0.3759, 0.2273], ["O", 0.6091, 0.2569, 0.7261], ["O", 0.7693, 0.8987, 0.1542], ["O", 0.595, 0.907, 0.9771], ["Hf", 0.9991, 0.4063, 0.587], ["O", 0.7801, 0.3098, 0.8468], ["O", 0.8112, 0.3197, 0.3493], ["Hf", 0.3158, 0.3815, 0.4279], ["O", 0.3276, 0.8643, 0.7332], ["O", 0.2946, 0.6127, 0.2628], ["Zr", 0.2086, 0.8003, 0.2591], ["O", 0.4154, 0.2924, 0.5585], ["O", 0.2451, 0.258, 0.7746], ["Zr", 0.794, 0.2551, 0.0191], ["O", 0.0091, 0.6957, 0.6072]]}, "run_times": ["r²SCAN and HSE06 on the channel's crystal in our DFT code (8 atoms): 40 s on 16 vCPUs (AMD EPYC).", "melt, quench and vibrations of the glass with PET-MAD, 6 runs (99 atoms): 1,323 to 3,395 s each on 4 vCPUs (AMD EPYC, Intel Xeon).", "r²SCAN relaxation of the glass in our DFT code, 6 runs (99 atoms): 97 to 280 s each on 16 vCPUs (AMD EPYC, Intel Xeon).", "levels of the glass in our DFT code, once with HSE06 and twice with dielectric-dependent PBE0, 6 runs (99 atoms): 339 to 911 s each on 16 vCPUs (AMD EPYC, Intel Xeon).", "melt and quench of the insulator on the channel with PET-MAD, 10 runs (224 atoms): 705 to 1,333 s each on 16 vCPUs (AMD EPYC, Intel Xeon).", "r²SCAN relaxation of the stack in our DFT code, 10 runs (224 atoms): 188 to 501 s each on 16 vCPUs (AMD EPYC, Intel Xeon)."]}